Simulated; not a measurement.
{"guest": "O", "face": "Ru(10-15)", "about": "O on the face and between the atoms under it. That bears on whether it gathers at the face of a growing film of Ru, or is buried in it. The face was cut from the crystal with a = 2.71, c = 4.28 Å. It has narrow (0001) terraces, between steps of both close-packed sorts.", "coverage": "10 O atoms in the cell, or 9.9 on each nm². One goes under the face while the others stay on their sites.", "method": "Plane-wave PAW DFT in VASP 6.6.1, with its usual datasets at 450 eV. rev-vdW-DF2 made the structures, from the proposals of the learned potential PET-MAD. RPBE, BEEF-vdW and r²SCAN+rVV10 are single points on those, with all lengths scaled to each one's own lattice. The face is an ideal one, in a small cell with no other defect, and energies are electronic unless they say otherwise. The slab is Ru78, 9.6 Å thick with its lowest 21 atoms held, in a cell of 1.01 nm² by 23.3 Å. Its k-mesh is 2×3 shifted for structures and 3×4 shifted for energies, which are extrapolated from a Gaussian smearing of 0.2 eV, and have a dipole correction. The slab's runs have no spin, and each state was tested for a magnet from one start in rev-vdW-DF2. Against rev-vdW-DF2's, lengths are +0.9% in RPBE, +0.8% in BEEF-vdW, -0.3% in r²SCAN+rVV10. A depth is measured from the surface that a ball of radius 4 Å traces as it rolls over the film's nuclei. An atom is on the face where that is negative, shallow down to 2.15 Å, and deep from there to 4.3 Å.", "search": "PET-MAD relaxed 64 layers on the lone atom's sites, and DFT 3 of them. The layer is the lowest whose atoms all stay apart and on the face. The atom that goes under is PET-MAD's most weakly bound, among those whose removal moves no other by over 0.9 Å, if there are any. PET-MAD relaxed 406 starts of that atom, on the face and under it, and found 49 minima that leave the other atoms on their sites. DFT relaxed the lowest few of each zone. A zone's state is the lowest that ended there. Any structure in which whole planes of the film had slid was set aside, even if lower, since these values are for the unfaulted film. PET-MAD then tried 192 bands between near minima, and 96 pushes of the atom. A top is the highest saddle that DFT converged on the lowest route that was found between two states, and was followed down on both sides. A route may begin at any site on the face whose depth is less than −0.8 Å, since moves along the face are taken to be easier. A lower state or route may exist, and a hop this near the face needn't have the bulk's barrier. Last, as a test, each buried state with a film atom over 0.6 Å off its clean site was shaken at random, by about 0.08 Å an atom, and relaxed again. One such shake can miss an unstable state.", "known_errors": ["Our check against measurements, mostly quoted ones, had only lone atoms in pure metals, with no halogen and only two on a lattice site. It added the interstitials' zero-point energies. For the deepest H's energy against the enthalpy of solution in the bulk, in 14 cases (H), rev-vdW-DF2 was off by a mean 0.11 eV (24% of their mean size), and by 21% in the changes between them, which met our mark. The first figure is 42% in RPBE, 52% in BEEF-vdW and 23% in r²SCAN+rVV10. For the face's state against the deepest, beside the enthalpy of segregation, in 15 cases (C, S, Si and H), rev-vdW-DF2 was off by a mean 0.29 eV (23% of their mean size), and by 56% in the changes between them, which missed our mark. The first figure is 25% in RPBE, 25% in BEEF-vdW and 30% in r²SCAN+rVV10. Those on a lattice site were off by 0.70 eV (50%) and 0.75 eV (79%), against measurements that we had marked beforehand as weak.", "For the barriers against measured ones, most of which are of diffusion in the bulk and were set beside the inner hop's, in 15 cases (C, H, N and O), rev-vdW-DF2 was off by a mean 0.24 eV (18% of their mean size), and by 34% in the changes between them, which missed our mark. The first figure is 17% in RPBE, 19% in BEEF-vdW and 19% in r²SCAN+rVV10.", "In random samples, the differences between a case's states and tops moved by a mean 0.01 eV (1% of their mean size) and at most 0.10 eV, in 174 cases, with two more k-points each way in rev-vdW-DF2. Lone atoms' formation energies then moved by a mean 0.01 eV (1% of their mean size) and at most 0.14 eV, in 171 cases. The Bader charges' grid wasn't tested.", "Our DFT code, a second code with its own datasets, differed on the energies between states and tops by a mean 0.02 eV (1% of their mean size) and at most 0.14 eV, in 122 cases, and in r²SCAN+rVV10 by a mean 0.02 eV (1% of their mean size) and at most 0.15 eV, in 122 cases. It didn't repeat the formation energies.", "On lattice sites, a larger slab moved those differences in rev-vdW-DF2 by a mean 0.11 eV (13% of their mean size) and at most 0.53 eV, in 18 cases, and the formation energies by a mean 0.09 eV (5% of their mean size) and at most 0.59 eV, in 20 cases.", "Between the atoms, a larger slab moved those differences in rev-vdW-DF2 by a mean 0.08 eV (4% of their mean size) and at most 0.37 eV, in 9 cases, and the formation energies by a mean 0.05 eV (4% of their mean size) and at most 0.20 eV, in 9 cases.", "With three times the starts, on the same potential, 1 of 119 states and 1 of 15 tops were new or over 0.05 eV lower."], "states": {"on the face": {"mean_formation_energy_eV": {"from": "H2O less H2, in the gas", "rev-vdW-DF2": -0.26, "RPBE": 0.16, "BEEF-vdW": -0.04, "r²SCAN+rVV10": -0.26, "range": "0.42 eV, 233% of their mean size", "signs": "differ"}, "in_rev-vdW-DF2": {"depth_Å": -1.23, "height_over_the_clean_face's_outermost_atoms_Å": 0.02, "nearest_neighbours_Å": {"Ru": [1.97, 1.99, 1.99]}, "nearest_other_guest_Å": 2.77, "bader_charge_e": -0.79, "largest_move_of_a_film_atom_Å": 0.15, "strain_energy_of_the_film_without_its_guests_on_the_structures_mesh_eV": 0.92, "wavenumbers_cm-1": "404 482 525", "it_and_its_neighbours_Å": "O 0.00 0.00 0.02; Ru 1.08 0.12 -1.63; Ru -1.00 -1.51 -0.81; Ru -1.30 1.26 -0.81; O -5.87 -2.00 0.02; O -1.67 -4.27 0.84; O 2.46 0.27 1.43; O 6.12 3.39 0.03; O 2.07 2.96 1.48; O -6.16 0.70 0.01; O 2.65 -2.45 1.47; O -2.07 -1.60 0.93; O -2.37 1.12 0.93"}}, "shallow": {"energy_over_that_on_the_face_eV": {"rev-vdW-DF2": 2.42, "RPBE": 2.6, "BEEF-vdW": 2.38, "r²SCAN+rVV10": 2.45, "range": "0.22 eV, 9% of their mean size", "signs": "agree"}, "in_rev-vdW-DF2": {"depth_Å": 1.36, "height_over_the_clean_face's_outermost_atoms_Å": -1.78, "nearest_neighbours_Å": {"Ru": [1.98, 1.98, 2.01, 2.03]}, "nearest_other_guest_Å": 2.69, "bader_charge_e": -0.87, "largest_move_of_a_film_atom_Å": 1.17, "strain_energy_of_the_film_without_its_guests_on_the_structures_mesh_eV": 3.18, "wavenumbers_cm-1": "491 510 576", "it_and_its_neighbours_Å": "O 0.00 0.00 -1.78; Ru 0.13 1.45 -3.13; Ru 0.43 -1.38 -3.13; Ru 1.08 0.12 -0.09; Ru -1.96 -0.21 -2.23; O -4.92 2.19 0.04; O -0.69 -0.08 0.82; O 3.18 4.43 1.45; O -4.62 -0.50 0.05; O 3.62 -0.97 1.41; O -4.33 -3.19 0.04; O 3.33 1.72 1.41; O -0.97 2.62 0.88; O -0.38 -2.76 0.88"}}, "deep": {"energy_over_that_on_the_face_eV": {"rev-vdW-DF2": 2.97, "RPBE": 2.95, "BEEF-vdW": 2.93, "r²SCAN+rVV10": 3.04, "range": "0.11 eV, 4% of their mean size", "signs": "agree"}, "in_rev-vdW-DF2": {"depth_Å": 2.71, "height_over_the_clean_face's_outermost_atoms_Å": -3.39, "nearest_neighbours_Å": {"Ru": [1.88, 1.92, 1.92, 1.92]}, "nearest_other_guest_Å": 4.3, "bader_charge_e": -0.92, "largest_move_of_a_film_atom_Å": 0.34, "strain_energy_of_the_film_without_its_guests_on_the_structures_mesh_eV": 3.18, "wavenumbers_cm-1": "601 624 736", "it_and_its_neighbours_Å": "O 0.00 0.00 -3.39; Ru -0.60 -0.07 -5.17; Ru 0.95 1.61 -2.97; Ru 1.28 -1.37 -2.97; Ru -1.35 -0.15 -2.04; O -4.20 2.28 0.09; O 0.07 0.01 0.91; O 3.92 4.51 1.47; O -3.90 -0.42 0.08; O 4.57 -0.88 1.48; O -3.61 -3.13 0.09; O 4.27 1.83 1.48; O -0.21 2.71 0.94; O 0.38 -2.69 0.94"}}}, "barriers": {"rates": "By transition-state theory for one atom, at kT/h over the highest in free energy of the top and the two states, with no tunnelling or count of equivalent paths. Only that atom vibrates, harmonically and as in rev-vdW-DF2, with modes under 50 cm⁻¹ raised to that. At a top it has the two modes across its own motion.", "°C": [200, 300, 400], "from the face to the shallow state": {"route": "PET-MAD's route has 9 saddles, of which DFT tried the highest 3.", "inward": {"barrier_eV": {"rev-vdW-DF2": 2.43, "RPBE": 2.65, "BEEF-vdW": 2.38, "r²SCAN+rVV10": 2.45, "range": "0.27 eV, 11% of their mean size"}, "rev-vdW-DF2_zero_point_change_to_the_top_eV": -0.04, "rev-vdW-DF2_prefactor_at_300_°C_per_s": "1.0e+13", "log10_rate_constant_per_s": {"rev-vdW-DF2": [-12.9, -8.3, -5.1], "RPBE": [-14.9, -9.9, -6.5], "BEEF-vdW": [-12.5, -8.0, -4.8], "r²SCAN+rVV10": [-13.3, -8.6, -5.4], "range": [2.4, 1.9, 1.7]}}, "outward": {"no_single_barrier_or_rate": "In rev-vdW-DF2 on the structures' mesh, the route passes a minimum 0.56 eV under this state, at a depth of 1.4 Å, from which it has to climb 0.58 eV. That minimum would hold the atom, and the top's height wouldn't give the time that this way takes.", "top_over_this_state_eV": {"rev-vdW-DF2": 0.01, "RPBE": 0.05, "BEEF-vdW": -0.03, "r²SCAN+rVV10": 0.0, "range": "0.08 eV, of values near zero"}}, "top_in_rev-vdW-DF2": {"depth_Å": 1.17, "height_over_the_clean_face's_outermost_atoms_Å": -1.58, "nearest_neighbours_Å": {"Ru": [2.06, 2.09, 2.1, 2.19, 2.37]}, "nearest_other_guest_Å": 2.68, "bader_charge_e": -0.9, "largest_move_of_a_film_atom_Å": 1.7, "strain_energy_of_the_film_without_its_guests_on_the_structures_mesh_eV": 3.58, "wavenumbers_cm-1": "331 446", "it_and_its_neighbours_Å": "O 0.00 0.00 -1.58; Ru -0.56 1.26 -3.10; Ru 0.69 -0.53 0.32; Ru -0.26 -1.45 -3.08; Ru 1.61 1.49 -1.63; Ru 2.00 -1.27 -1.73; O -5.55 2.06 0.04; O -1.22 -0.27 0.79; O 2.58 4.36 1.41; O -5.26 -0.64 0.03; O 2.25 -1.10 1.27; O -4.98 -3.33 0.03; O 2.90 1.60 1.42; O -1.58 2.47 0.82; O -1.08 -2.93 0.88"}, "minima_on_its_two_sides_in_rev-vdW-DF2": {"outer": {"is": "with one of the film's atoms moved by over 1.5 Å", "depth_Å": 0.77, "eV_against_the_top_on_the_structures_mesh": -0.11}, "inner": {"is": "with a further guest on another site", "depth_Å": 1.35, "eV_against_the_top_on_the_structures_mesh": -0.58}}}, "from the shallow state to the deep state": {"route": "PET-MAD's route has 1 saddle. DFT tried the tops of 2 routes.", "inward": {"barrier_eV": {"rev-vdW-DF2": 2.07, "RPBE": 1.82, "BEEF-vdW": 1.98, "r²SCAN+rVV10": 2.18, "range": "0.36 eV, 18% of their mean size"}, "rev-vdW-DF2_zero_point_change_to_the_top_eV": -0.01, "rev-vdW-DF2_prefactor_at_300_°C_per_s": "6.9e+12", "log10_rate_constant_per_s": {"rev-vdW-DF2": [-9.1, -5.2, -2.5], "RPBE": [-6.4, -3.0, -0.7], "BEEF-vdW": [-8.1, -4.4, -1.8], "r²SCAN+rVV10": [-10.3, -6.3, -3.4], "range": [3.9, 3.3, 2.7]}}, "outward": {"barrier_eV": {"rev-vdW-DF2": 1.52, "RPBE": 1.46, "BEEF-vdW": 1.42, "r²SCAN+rVV10": 1.6, "range": "0.18 eV, 12% of their mean size"}, "rev-vdW-DF2_zero_point_change_to_the_top_eV": -0.04, "rev-vdW-DF2_prefactor_at_300_°C_per_s": "9.1e+12", "log10_rate_constant_per_s": {"rev-vdW-DF2": [-2.9, -0.1, 1.9], "RPBE": [-2.3, 0.4, 2.3], "BEEF-vdW": [-1.9, 0.8, 2.6], "r²SCAN+rVV10": [-3.7, -0.8, 1.3], "range": [1.8, 1.6, 1.3]}}, "top_in_rev-vdW-DF2": {"depth_Å": 1.98, "height_over_the_clean_face's_outermost_atoms_Å": -2.78, "nearest_neighbours_Å": {"Ru": [1.87, 1.89, 1.89, 2.14, 2.25]}, "nearest_other_guest_Å": 3.61, "bader_charge_e": -0.93, "largest_move_of_a_film_atom_Å": 0.42, "strain_energy_of_the_film_without_its_guests_on_the_structures_mesh_eV": 3.49, "wavenumbers_cm-1": "672 717", "it_and_its_neighbours_Å": "O 0.00 0.00 -2.78; Ru -1.77 -0.19 -2.19; Ru 0.79 1.69 -3.09; Ru 1.14 -1.48 -3.09; Ru 0.96 0.10 -0.87; Ru -0.68 -0.07 -4.92; O -4.39 2.27 0.12; O -0.03 0.00 0.83; O 3.73 4.49 1.46; O -4.08 -0.44 0.04; O 4.36 -0.89 1.46; O -3.80 -3.16 0.12; O 4.06 1.80 1.48; O -0.38 2.69 0.87; O 0.21 -2.70 0.87"}, "minima_on_its_two_sides_in_rev-vdW-DF2": {"outer": {"is": "shallow", "depth_Å": 1.57, "eV_against_the_top_on_the_structures_mesh": -1.91}, "inner": {"is": "deep", "depth_Å": 2.71, "eV_against_the_top_on_the_structures_mesh": -1.46}}}}, "doubts": ["Some of these results are doubtful; see the notes after them."], "notes_on_the_results": {"doubts": ["The shallow state isn't the lowest that was found. A structure with a further guest on another site lies 0.56 eV lower, in rev-vdW-DF2 on the structures' mesh, and such structures weren't sought for themselves."]}, "run_times": ["rev-vdW-DF2 single points on a crystal at several volumes in VASP (2 atoms): 370 s on 16 vCPUs (AMD EPYC).", "RPBE single points on a crystal at several volumes in VASP (2 atoms): 45 s on 16 vCPUs (AMD EPYC).", "BEEF-vdW single points on a crystal at several volumes in VASP (2 atoms): 384 s on 16 vCPUs (AMD EPYC).", "r²SCAN+rVV10 single points on a crystal at several volumes in VASP (2 atoms): 132 s on 16 vCPUs (AMD EPYC).", "a search with the learned potential PET-MAD, 15 runs (78 to 88 atoms): 15 to 7,083 s each on 16 vCPUs (AMD EPYC, Intel Xeon).", "rev-vdW-DF2 relaxation of a slab in VASP, with the learned potential PET-MAD choosing the steps, 23 runs (78 to 88 atoms): 740 to 16,136 s each on 16 vCPUs (AMD EPYC, Intel Xeon).", "rev-vdW-DF2 single point on a slab in VASP, with Bader's charges by critic2, 16 runs (78 to 88 atoms): 1,030 to 2,561 s each on 16 vCPUs (AMD EPYC, Intel Xeon).", "RPBE, BEEF-vdW and r²SCAN+rVV10 single points on a slab in VASP, 12 runs (78 to 88 atoms): 6,070 to 12,071 s each on 16 vCPUs (AMD EPYC, Intel Xeon).", "rev-vdW-DF2 test for spin in VASP (78 atoms): 2,540 s on 16 vCPUs (AMD EPYC).", "rev-vdW-DF2 test for spin, force constants of a guest, and single point without it in VASP, 11 runs (88 atoms): 2,902 to 8,917 s each on 16 vCPUs (AMD EPYC, Intel Xeon).", "rev-vdW-DF2 search for a saddle in VASP, with the learned potential PET-MAD choosing the steps, 18 runs (88 atoms): 1,426 to 7,415 s each on 16 vCPUs (AMD EPYC, Intel Xeon).", "rev-vdW-DF2 band between two minima in VASP, with the learned potential PET-MAD choosing the steps, 2 runs (88 atoms): 25,165 to 26,366 s each on 32 vCPUs (AMD EPYC, Intel Xeon).", "rev-vdW-DF2 relaxations from a saddle's two sides in VASP, with the learned potential PET-MAD choosing the steps, 6 runs (88 atoms): 2,323 to 9,632 s each on 16 vCPUs (AMD EPYC, Intel Xeon).", "rev-vdW-DF2 relaxation of a molecule, and its single points in four functionals, in VASP, 2 runs (2 to 3 atoms): 132 to 209 s each on 16 vCPUs (AMD EPYC)."]}